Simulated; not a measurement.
{"material": "amorphous In₀.₈Hf₀.₂O₁.₆ on GaN", "family": "amorphous insulators on GaN and silicon carbide", "design": {"channel": "GaN", "host": "In", "guest": "Hf", "share": 0.2, "nitrogen": 0}, "what": "one periodic stack of amorphous In₀.₈Hf₀.₂O₁.₆ and GaN(0001), with two interfaces", "formula": "Ga120Hf9In36H18N120O81", "method": "Quenched from the melt with the learned potential PET-MAD, and partly relaxed in r²SCAN with the channel's inner planes held. The barriers use this stack's line-up, HSE06 edges for the channel, and dielectric-dependent PBE0 edges for the vibrating glass. The channel is two mirrored halves, whose backs are capped with hydrogen and face each other across a gap.", "check_against_measurements": {"summary": "Barriers for holes were compared with 18 photoemission values from three groups, mostly of simple oxides on GaN. A change of insulator within one group's values was 0.63 eV off, against 1.03 eV for predicting no change, but among the metal oxides alone it was hardly better than predicting no change. Barriers for electrons failed the same check (1.6 eV off, no better than no change), and oxynitrides, the interface's own dipole and the other properties are unchecked.", "properties": {"barrier for holes": {"bar": "missed, with an error in a change of 0.63 eV, where 0.5 was allowed and predicting no change gives 1.03", "least_change_taken_as_resolved": "0.65 eV"}}, "failed": {"barrier for electrons": "an error in a change of 1.63 eV, against a bar of 0.50 and 1.60 for predicting no change"}}, "known_limit": "Against 12 measured cases on GaN and SiC, ten of this method's conduction edges were within about 0.8 eV, as often high as low. MgO's was about 3 eV too low, and that of an oxide of Al and Ti 1.5 eV too high. So a change in the barrier for electrons between insulators was no better than predicting none.", "caveats": ["By our own rule, a cell is partly crystallised if its cations' strongest Bragg peak is over half a perfect crystal's. Glassy ones have 0.15 to 0.4 of it, and some lie between.", "The hybrid's gaps of these glasses can miss those of real films by about 2 eV either way. Silica's is 9.9 eV against a measured 8.9 (Afanas'ev and Stesmans, 2000), and MgO's barriers on GaN are 2.3 eV for holes and 0.1 for electrons, against a measured 1.2 and 2.8 (Supardan and colleagues, 2019)."], "quench_ps": 13.8, "partly_crystallised": false, "strongest_bragg_peak_of_the_cations": 0.349, "barriers_ev": {"electrons": -1.205, "holes": 1.239}, "r2scan_gap_at_one_k_point_ev": 1.808, "largest_force_left_ev_angstrom": 0.034, "structure_from_learned_potential": {"lattice_angstrom": [[9.567, 5.524, 0.0], [-9.567, 5.524, 0.0], [0.0, 0.0, 45.508]], "sites_fractional": [["Ga", 0.0041, 0.498, 0.6181], ["Ga", 0.1716, 0.8311, 0.6163], ["Ga", 0.0017, 0.9965, 0.6167], ["Ga", 0.169, 0.3319, 0.6158], ["Ga", 0.3392, 0.668, 0.6158], ["Ga", 0.3375, 0.163, 0.6163], ["Ga", 0.5017, 0.4986, 0.6168], ["Ga", 0.6703, 0.8325, 0.6168], ["Ga", 0.5052, 0.9988, 0.6178], ["Ga", 0.6676, 0.3308, 0.6138], ["Ga", 0.8358, 0.6641, 0.6149], ["Ga", 0.8349, 0.1636, 0.6167], ["N", 0.1688, 0.664, 0.6026], ["N", 0.3373, 0.9964, 0.6024], ["N", 0.169, 0.1634, 0.6026], ["N", 0.3357, 0.4988, 0.6023], ["N", 0.5059, 0.8348, 0.602], ["N", 0.4994, 0.332, 0.6017], ["N", 0.6692, 0.6654, 0.6022], ["N", 0.8371, 0.9988, 0.6025], ["N", 0.6698, 0.164, 0.6019], ["N", 0.8389, 0.4985, 0.6021], ["N", 0.0043, 0.8316, 0.6023], ["N", 0.0008, 0.3312, 0.6027], ["Ga", 0.1666, 0.666, 0.5598], ["Ga", 0.3342, 0.9994, 0.5598], ["Ga", 0.1669, 0.1661, 0.5598], ["Ga", 0.3338, 0.4999, 0.5596], ["Ga", 0.5011, 0.8341, 0.5597], ["Ga", 0.4993, 0.3333, 0.5593], ["Ga", 0.6667, 0.6667, 0.5596], ["Ga", 0.8337, 0.9999, 0.5597], ["Ga", 0.6669, 0.1654, 0.5595], ["Ga", 0.8348, 0.5, 0.5594], ["Ga", 0.0009, 0.8335, 0.5595], ["Ga", 0.9997, 0.3332, 0.5599], ["N", 0.0, 0.5, 0.5454], ["N", 0.1667, 0.8333, 0.5454], ["N", 0.0, 0.0, 0.5454], ["N", 0.1667, 0.3333, 0.5454], ["N", 0.3333, 0.6667, 0.5454], ["N", 0.3333, 0.1667, 0.5454], ["N", 0.5, 0.5, 0.5454], ["N", 0.6667, 0.8333, 0.5454], ["N", 0.5, 0.0, 0.5454], ["N", 0.6667, 0.3333, 0.5454], ["N", 0.8333, 0.6667, 0.5454], ["N", 0.8333, 0.1667, 0.5454], ["Ga", 0.0, 0.5, 0.5024], ["Ga", 0.1667, 0.8333, 0.5024], ["Ga", 0.0, 0.0, 0.5024], ["Ga", 0.1667, 0.3333, 0.5024], ["Ga", 0.3333, 0.6667, 0.5024], ["Ga", 0.3333, 0.1667, 0.5024], ["Ga", 0.5, 0.5, 0.5024], ["Ga", 0.6667, 0.8333, 0.5024], ["Ga", 0.5, 0.0, 0.5024], ["Ga", 0.6667, 0.3333, 0.5024], ["Ga", 0.8333, 0.6667, 0.5024], ["Ga", 0.8333, 0.1667, 0.5024], ["N", 0.1667, 0.6667, 0.4883], ["N", 0.3333, 1.0, 0.4883], ["N", 0.1667, 0.1667, 0.4883], ["N", 0.3333, 0.5, 0.4883], ["N", 0.5, 0.8333, 0.4883], ["N", 0.5, 0.3333, 0.4883], ["N", 0.6667, 0.6667, 0.4883], ["N", 0.8333, 1.0, 0.4883], ["N", 0.6667, 0.1667, 0.4883], ["N", 0.8333, 0.5, 0.4883], ["N", 0.0, 0.8333, 0.4883], ["N", 1.0, 0.3333, 0.4883], ["Ga", 0.1667, 0.6667, 0.4453], ["Ga", 0.3333, 1.0, 0.4453], ["Ga", 0.1667, 0.1667, 0.4453], ["Ga", 0.3333, 0.5, 0.4453], ["Ga", 0.5, 0.8333, 0.4453], ["Ga", 0.5, 0.3333, 0.4453], ["Ga", 0.6667, 0.6667, 0.4453], ["Ga", 0.8333, 1.0, 0.4453], ["Ga", 0.6667, 0.1667, 0.4453], ["Ga", 0.8333, 0.5, 0.4453], ["Ga", 0.0, 0.8333, 0.4453], ["Ga", 1.0, 0.3333, 0.4453], ["N", 0.0, 0.5, 0.4313], ["N", 0.1667, 0.8333, 0.4313], ["N", 0.0, 0.0, 0.4313], ["N", 0.1667, 0.3333, 0.4313], ["N", 0.3333, 0.6667, 0.4313], ["N", 0.3333, 0.1667, 0.4313], ["N", 0.5, 0.5, 0.4313], ["N", 0.6667, 0.8333, 0.4313], ["N", 0.5, 0.0, 0.4313], ["N", 0.6667, 0.3333, 0.4313], ["N", 0.8333, 0.6667, 0.4313], ["N", 0.8333, 0.1667, 0.4313], ["Ga", 0.0, 0.5, 0.3883], ["Ga", 0.1667, 0.8333, 0.3883], ["Ga", 0.0, 0.0, 0.3883], ["Ga", 0.1667, 0.3333, 0.3883], ["Ga", 0.3333, 0.6667, 0.3883], ["Ga", 0.3333, 0.1667, 0.3883], ["Ga", 0.5, 0.5, 0.3883], ["Ga", 0.6667, 0.8333, 0.3883], ["Ga", 0.5, 0.0, 0.3883], ["Ga", 0.6667, 0.3333, 0.3883], ["Ga", 0.8333, 0.6667, 0.3883], ["Ga", 0.8333, 0.1667, 0.3883], ["N", 0.1667, 0.6667, 0.3742], ["N", 0.3333, 1.0, 0.3742], ["N", 0.1667, 0.1667, 0.3742], ["N", 0.3333, 0.5, 0.3742], ["N", 0.5, 0.8333, 0.3742], ["N", 0.5, 0.3333, 0.3742], ["N", 0.6667, 0.6667, 0.3742], ["N", 0.8333, 1.0, 0.3742], ["N", 0.6667, 0.1667, 0.3742], ["N", 0.8333, 0.5, 0.3742], ["N", 0.0, 0.8333, 0.3742], ["N", 1.0, 0.3333, 0.3742], ["H", 0.3333, 1.0, 0.3518], ["H", 0.1667, 0.1667, 0.3518], ["H", 0.3333, 0.5, 0.3518], ["H", 0.5, 0.8333, 0.3518], ["H", 0.6667, 0.6667, 0.3518], ["H", 0.6667, 0.1667, 0.3518], ["H", 0.8333, 0.5, 0.3518], ["H", 0.0, 0.8333, 0.3518], ["H", 1.0, 0.3333, 0.3518], ["Ga", 0.9954, 0.4958, 0.9993], ["Ga", 0.1609, 0.8267, 0.9981], ["Ga", 0.9973, 0.9934, 0.0], ["Ga", 0.1625, 0.3284, 0.0001], ["Ga", 0.3241, 0.6575, 0.0005], ["Ga", 0.3294, 0.1631, 0.0], ["Ga", 0.4919, 0.4942, 0.0019], ["Ga", 0.6609, 0.8263, 0.9989], ["Ga", 0.4952, 0.9932, 0.0015], ["Ga", 0.6608, 0.3278, 0.0001], ["Ga", 0.8285, 0.6622, 0.9996], ["Ga", 0.8257, 0.1617, 0.0003], ["N", 0.1597, 0.6621, 0.014], ["N", 0.3266, 0.9944, 0.0135], ["N", 0.1633, 0.1628, 0.0142], ["N", 0.325, 0.4939, 0.0153], ["N", 0.4941, 0.8251, 0.0141], ["N", 0.495, 0.3281, 0.0147], ["N", 0.6628, 0.6619, 0.0141], ["N", 0.8286, 0.9941, 0.0132], ["N", 0.6606, 0.1612, 0.015], ["N", 0.8293, 0.4955, 0.0135], ["N", 0.9957, 0.8272, 0.014], ["N", 0.9959, 0.33, 0.0138], ["Ga", 0.1656, 0.6664, 0.0567], ["Ga", 0.3319, 0.999, 0.0566], ["Ga", 0.1665, 0.1665, 0.0569], ["Ga", 0.332, 0.4993, 0.0575], ["Ga", 0.4997, 0.832, 0.0568], ["Ga", 0.4995, 0.3324, 0.0571], ["Ga", 0.6668, 0.6666, 0.0568], ["Ga", 0.8327, 0.999, 0.0564], ["Ga", 0.6662, 0.1662, 0.0573], ["Ga", 0.8332, 0.4996, 0.0565], ["Ga", 0.9998, 0.8325, 0.0566], ["Ga", 0.9999, 0.3334, 0.0566], ["N", 0.0, 0.5, 0.0711], ["N", 0.1667, 0.8333, 0.0711], ["N", 0.0, 0.0, 0.0711], ["N", 0.1667, 0.3333, 0.0711], ["N", 0.3333, 0.6667, 0.0711], ["N", 0.3333, 0.1667, 0.0711], ["N", 0.5, 0.5, 0.0711], ["N", 0.6667, 0.8333, 0.0711], ["N", 0.5, 0.0, 0.0711], ["N", 0.6667, 0.3333, 0.0711], ["N", 0.8333, 0.6667, 0.0711], ["N", 0.8333, 0.1667, 0.0711], ["Ga", 0.0, 0.5, 0.1141], ["Ga", 0.1667, 0.8333, 0.1141], ["Ga", 0.0, 0.0, 0.1141], ["Ga", 0.1667, 0.3333, 0.1141], ["Ga", 0.3333, 0.6667, 0.1141], ["Ga", 0.3333, 0.1667, 0.1141], ["Ga", 0.5, 0.5, 0.1141], ["Ga", 0.6667, 0.8333, 0.1141], ["Ga", 0.5, 0.0, 0.1141], ["Ga", 0.6667, 0.3333, 0.1141], ["Ga", 0.8333, 0.6667, 0.1141], ["Ga", 0.8333, 0.1667, 0.1141], ["N", 0.1667, 0.6667, 0.1282], ["N", 0.3333, 1.0, 0.1282], ["N", 0.1667, 0.1667, 0.1282], ["N", 0.3333, 0.5, 0.1282], ["N", 0.5, 0.8333, 0.1282], ["N", 0.5, 0.3333, 0.1282], ["N", 0.6667, 0.6667, 0.1282], ["N", 0.8333, 1.0, 0.1282], ["N", 0.6667, 0.1667, 0.1282], ["N", 0.8333, 0.5, 0.1282], ["N", 0.0, 0.8333, 0.1282], ["N", 1.0, 0.3333, 0.1282], ["Ga", 0.1667, 0.6667, 0.1712], ["Ga", 0.3333, 1.0, 0.1712], ["Ga", 0.1667, 0.1667, 0.1712], ["Ga", 0.3333, 0.5, 0.1712], ["Ga", 0.5, 0.8333, 0.1712], ["Ga", 0.5, 0.3333, 0.1712], ["Ga", 0.6667, 0.6667, 0.1712], ["Ga", 0.8333, 1.0, 0.1712], ["Ga", 0.6667, 0.1667, 0.1712], ["Ga", 0.8333, 0.5, 0.1712], ["Ga", 0.0, 0.8333, 0.1712], ["Ga", 1.0, 0.3333, 0.1712], ["N", 0.0, 0.5, 0.1853], ["N", 0.1667, 0.8333, 0.1853], ["N", 0.0, 0.0, 0.1853], ["N", 0.1667, 0.3333, 0.1853], ["N", 0.3333, 0.6667, 0.1853], ["N", 0.3333, 0.1667, 0.1853], ["N", 0.5, 0.5, 0.1853], ["N", 0.6667, 0.8333, 0.1853], ["N", 0.5, 0.0, 0.1853], ["N", 0.6667, 0.3333, 0.1853], ["N", 0.8333, 0.6667, 0.1853], ["N", 0.8333, 0.1667, 0.1853], ["Ga", 0.0, 0.5, 0.2283], ["Ga", 0.1667, 0.8333, 0.2283], ["Ga", 0.0, 0.0, 0.2283], ["Ga", 0.1667, 0.3333, 0.2283], ["Ga", 0.3333, 0.6667, 0.2283], ["Ga", 0.3333, 0.1667, 0.2283], ["Ga", 0.5, 0.5, 0.2283], ["Ga", 0.6667, 0.8333, 0.2283], ["Ga", 0.5, 0.0, 0.2283], ["Ga", 0.6667, 0.3333, 0.2283], ["Ga", 0.8333, 0.6667, 0.2283], ["Ga", 0.8333, 0.1667, 0.2283], ["N", 0.1667, 0.6667, 0.2423], ["N", 0.3333, 1.0, 0.2423], ["N", 0.1667, 0.1667, 0.2423], ["N", 0.3333, 0.5, 0.2423], ["N", 0.5, 0.8333, 0.2423], ["N", 0.5, 0.3333, 0.2423], ["N", 0.6667, 0.6667, 0.2423], ["N", 0.8333, 1.0, 0.2423], ["N", 0.6667, 0.1667, 0.2423], ["N", 0.8333, 0.5, 0.2423], ["N", 0.0, 0.8333, 0.2423], ["N", 1.0, 0.3333, 0.2423], ["H", 0.3333, 1.0, 0.2648], ["H", 0.1667, 0.1667, 0.2648], ["H", 0.3333, 0.5, 0.2648], ["H", 0.5, 0.8333, 0.2648], ["H", 0.6667, 0.6667, 0.2648], ["H", 0.6667, 0.1667, 0.2648], ["H", 0.8333, 0.5, 0.2648], ["H", 0.0, 0.8333, 0.2648], ["H", 1.0, 0.3333, 0.2648], ["In", 0.6802, 0.4994, 0.6785], ["O", 0.7561, 0.4035, 0.7071], ["O", 0.6571, 0.7229, 0.8966], ["O", 0.7657, 0.4388, 0.8299], ["In", 0.0055, 0.3172, 0.6817], ["O", 0.2501, 0.4789, 0.8158], ["O", 0.7905, 0.244, 0.8575], ["O", 0.6509, 0.3138, 0.9602], ["O", 0.3012, 0.6481, 0.9602], ["O", 0.8246, 0.1675, 0.9604], ["In", 0.8084, 0.3194, 0.9328], ["Hf", 0.7964, 0.9696, 0.6896], ["O", 0.1216, 0.9493, 0.7687], ["O", 0.5339, 0.818, 0.8149], ["In", 0.4881, 0.1388, 0.9375], ["O", 0.1941, 0.1636, 0.9069], ["Hf", 0.4516, 0.6061, 0.8011], ["O", 0.1636, 0.3197, 0.6561], ["In", 0.496, 0.6605, 0.6831], ["O", 0.3307, 0.1623, 0.9584], ["O", 0.2962, 0.5573, 0.7062], ["O", 0.3219, 0.6564, 0.7728], ["O", 0.1244, 0.5996, 0.8835], ["Hf", 0.104, 0.2794, 0.8118], ["O", 0.9739, 0.3055, 0.9101], ["In", 0.5728, 0.1785, 0.8657], ["O", 0.255, 0.9682, 0.8425], ["O", 0.1593, 0.9712, 0.7076], ["O", 0.0455, 0.8178, 0.8983], ["O", 0.3307, 0.0006, 0.9055], ["In", 0.4685, 0.3943, 0.7369], ["O", 0.3294, 0.1423, 0.6565], ["In", 0.787, 0.2766, 0.811], ["O", 0.5025, 0.1403, 0.7132], ["In", 0.1406, 0.6162, 0.8038], ["In", 0.5554, 0.135, 0.7569], ["O", 0.7989, 0.3088, 0.7645], ["O", 0.1705, 0.8227, 0.6579], ["O", 0.5744, 0.5161, 0.8092], ["In", 0.9004, 0.1497, 0.8733], ["O", 0.4577, 0.2854, 0.8565], ["O", 0.5167, 0.0178, 0.6579], ["O", 0.3224, 0.8258, 0.7134], ["In", 0.3413, 0.341, 0.9315], ["O", 0.2731, 0.7344, 0.8373], ["O", 0.8864, 0.1526, 0.8015], ["In", 0.159, 0.9851, 0.9319], ["O", 0.2351, 0.1987, 0.8135], ["O", 0.0197, 0.9955, 0.8476], ["O", 0.8311, 0.1548, 0.658], ["In", 0.3508, 0.9958, 0.6842], ["O", 0.8345, 0.8118, 0.7945], ["Hf", 0.8699, 0.1686, 0.7498], ["O", 0.8196, 0.6583, 0.9587], ["O", 0.0036, 0.4208, 0.8222], ["In", 0.5794, 0.5223, 0.8707], ["O", 0.5909, 0.7262, 0.7667], ["In", 0.7458, 0.9359, 0.8043], ["In", 0.2249, 0.1431, 0.8626], ["In", 0.8725, 0.8464, 0.8783], ["O", 0.3963, 0.7729, 0.898], ["O", 0.6375, 0.1733, 0.9074], ["O", 0.6152, 0.8311, 0.7127], ["O", 0.849, 0.662, 0.6556], ["In", 0.6397, 0.6234, 0.9374], ["O", 0.638, 0.8009, 0.9583], ["In", 0.9744, 0.6592, 0.9322], ["O", 0.3783, 0.9322, 0.7701], ["O", 0.1583, 0.3215, 0.9588], ["O", 0.8038, 0.6018, 0.7607], ["O", 0.2975, 0.4767, 0.9059], ["In", 0.2452, 0.5133, 0.8647], ["O", 0.3737, 0.4503, 0.7686], ["In", 0.0801, 0.9176, 0.8132], ["O", 0.7611, 0.117, 0.7117], ["In", 0.4724, 0.8093, 0.9399], ["O", 0.3595, 0.6922, 0.6553], ["O", 0.0838, 0.2596, 0.7647], ["O", 0.5161, 0.5118, 0.6572], ["In", 0.1528, 0.4861, 0.9328], ["O", 0.8877, 0.0097, 0.904], ["O", 0.66, 0.023, 0.7662], ["Hf", 0.7947, 0.6158, 0.8102], ["O", 0.4683, 0.4924, 0.9626], ["Hf", 0.2637, 0.836, 0.8772], ["O", 0.5113, 0.2866, 0.7669], ["O", 0.4582, 0.601, 0.8507], ["Hf", 0.7614, 0.7583, 0.7473], ["O", 0.9983, 0.9792, 0.6577], ["O", 0.1429, 0.8164, 0.9575], ["O", 0.5581, 0.1577, 0.8135], ["In", 0.4578, 0.2928, 0.8096], ["O", 0.1083, 0.2781, 0.8567], ["O", 0.6803, 0.8383, 0.657], ["In", 0.1802, 0.827, 0.7444], ["O", 0.0068, 0.702, 0.8148], ["O", 0.6092, 0.5737, 0.7147], ["Hf", 0.9983, 0.8116, 0.6816], ["In", 0.4801, 0.8258, 0.7468], ["O", 0.8542, 0.826, 0.7061], ["O", 0.6607, 0.3336, 0.6533], ["In", 0.9764, 0.1433, 0.9388], ["In", 0.1946, 0.6543, 0.6837], ["O", 0.0763, 0.6194, 0.7613], ["In", 0.9193, 0.4728, 0.8643], ["O", 0.4851, 0.9781, 0.9613], ["O", 0.0274, 0.4936, 0.6589], ["O", 0.0121, 0.9983, 0.9599], ["In", 0.5578, 0.8151, 0.8668], ["O", 0.8723, 0.9821, 0.7503], ["O", 0.9912, 0.4966, 0.9572], ["O", 0.2755, 0.2613, 0.7193], ["O", 0.7588, 0.95, 0.8514], ["O", 0.017, 0.6726, 0.7093], ["In", 0.185, 0.1693, 0.6787], ["In", 0.1069, 0.0923, 0.7419], ["In", 0.4179, 0.9305, 0.8158], ["O", 0.0016, 0.137, 0.7042], ["O", 0.5429, 0.4307, 0.9111], ["O", 0.8433, 0.4931, 0.9044], ["O", 0.4799, 0.963, 0.8603], ["In", 0.2153, 0.4667, 0.7458], ["Hf", 0.8927, 0.4965, 0.739], ["O", 0.7767, 0.6657, 0.852], ["In", 0.6677, 0.1964, 0.6829], ["O", 0.0006, 0.3836, 0.7252]]}, "structure_after_r2scan": {"lattice_angstrom": [[9.567, 5.524, 0.0], [-9.567, 5.524, 0.0], [0.0, 0.0, 45.508]], "sites_fractional": [["Ga", 0.0058, 0.5022, 0.6178], ["Ga", 0.1731, 0.8353, 0.6161], ["Ga", 0.0034, 0.0013, 0.6165], ["Ga", 0.1707, 0.3363, 0.6158], ["Ga", 0.3408, 0.6724, 0.6157], ["Ga", 0.3389, 0.1673, 0.6162], ["Ga", 0.5029, 0.5025, 0.6166], ["Ga", 0.6722, 0.8364, 0.6167], ["Ga", 0.5071, 0.0031, 0.6177], ["Ga", 0.6696, 0.3351, 0.6137], ["Ga", 0.8377, 0.6682, 0.6147], ["Ga", 0.8364, 0.1672, 0.6165], ["N", 0.1704, 0.6681, 0.6026], ["N", 0.3391, 0.0007, 0.6025], ["N", 0.1706, 0.1678, 0.6027], ["N", 0.3372, 0.503, 0.6024], ["N", 0.5079, 0.8389, 0.6021], ["N", 0.5014, 0.3359, 0.6019], ["N", 0.6708, 0.6691, 0.6022], ["N", 0.8386, 0.0025, 0.6025], ["N", 0.6716, 0.1682, 0.602], ["N", 0.8407, 0.5028, 0.602], ["N", 0.006, 0.8361, 0.6024], ["N", 0.0024, 0.3349, 0.6028], ["Ga", 0.1668, 0.6665, 0.5597], ["Ga", 0.3345, 0.0001, 0.5597], ["Ga", 0.1671, 0.1667, 0.5597], ["Ga", 0.334, 0.5005, 0.5596], ["Ga", 0.5014, 0.8347, 0.5596], ["Ga", 0.4995, 0.3338, 0.5593], ["Ga", 0.6668, 0.6671, 0.5595], ["Ga", 0.8338, 0.0003, 0.5596], ["Ga", 0.667, 0.166, 0.5594], ["Ga", 0.8351, 0.5006, 0.5593], ["Ga", 0.0011, 0.8341, 0.5594], ["Ga", 0.9999, 0.3336, 0.5598], ["N", 0.0, 0.5, 0.5454], ["N", 0.1667, 0.8333, 0.5454], ["N", 0.0, 0.0, 0.5454], ["N", 0.1667, 0.3333, 0.5454], ["N", 0.3333, 0.6667, 0.5454], ["N", 0.3333, 0.1667, 0.5454], ["N", 0.5, 0.5, 0.5454], ["N", 0.6667, 0.8333, 0.5454], ["N", 0.5, 0.0, 0.5454], ["N", 0.6667, 0.3333, 0.5454], ["N", 0.8333, 0.6667, 0.5454], ["N", 0.8333, 0.1667, 0.5454], ["Ga", 0.0, 0.5, 0.5024], ["Ga", 0.1667, 0.8333, 0.5024], ["Ga", 0.0, 0.0, 0.5024], ["Ga", 0.1667, 0.3333, 0.5024], ["Ga", 0.3333, 0.6667, 0.5024], ["Ga", 0.3333, 0.1667, 0.5024], ["Ga", 0.5, 0.5, 0.5024], ["Ga", 0.6667, 0.8333, 0.5024], ["Ga", 0.5, 0.0, 0.5024], ["Ga", 0.6667, 0.3333, 0.5024], ["Ga", 0.8333, 0.6667, 0.5024], ["Ga", 0.8333, 0.1667, 0.5024], ["N", 0.1667, 0.6667, 0.4883], ["N", 0.3333, 1.0, 0.4883], ["N", 0.1667, 0.1667, 0.4883], ["N", 0.3333, 0.5, 0.4883], ["N", 0.5, 0.8333, 0.4883], ["N", 0.5, 0.3333, 0.4883], ["N", 0.6667, 0.6667, 0.4883], ["N", 0.8333, 1.0, 0.4883], ["N", 0.6667, 0.1667, 0.4883], ["N", 0.8333, 0.5, 0.4883], ["N", 0.0, 0.8333, 0.4883], ["N", 1.0, 0.3333, 0.4883], ["Ga", 0.1667, 0.6667, 0.4453], ["Ga", 0.3333, 1.0, 0.4453], ["Ga", 0.1667, 0.1667, 0.4453], ["Ga", 0.3333, 0.5, 0.4453], ["Ga", 0.5, 0.8333, 0.4453], ["Ga", 0.5, 0.3333, 0.4453], ["Ga", 0.6667, 0.6667, 0.4453], ["Ga", 0.8333, 1.0, 0.4453], ["Ga", 0.6667, 0.1667, 0.4453], ["Ga", 0.8333, 0.5, 0.4453], ["Ga", 0.0, 0.8333, 0.4453], ["Ga", 1.0, 0.3333, 0.4453], ["N", 0.0, 0.5, 0.4313], ["N", 0.1667, 0.8333, 0.4313], ["N", 0.0, 0.0, 0.4313], ["N", 0.1667, 0.3333, 0.4313], ["N", 0.3333, 0.6667, 0.4313], ["N", 0.3333, 0.1667, 0.4313], ["N", 0.5, 0.5, 0.4313], ["N", 0.6667, 0.8333, 0.4313], ["N", 0.5, 0.0, 0.4313], ["N", 0.6667, 0.3333, 0.4313], ["N", 0.8333, 0.6667, 0.4313], ["N", 0.8333, 0.1667, 0.4313], ["Ga", 0.0, 0.5, 0.3883], ["Ga", 0.1667, 0.8333, 0.3883], ["Ga", 0.0, 0.0, 0.3883], ["Ga", 0.1667, 0.3333, 0.3883], ["Ga", 0.3333, 0.6667, 0.3883], ["Ga", 0.3333, 0.1667, 0.3883], ["Ga", 0.5, 0.5, 0.3883], ["Ga", 0.6667, 0.8333, 0.3883], ["Ga", 0.5, 0.0, 0.3883], ["Ga", 0.6667, 0.3333, 0.3883], ["Ga", 0.8333, 0.6667, 0.3883], ["Ga", 0.8333, 0.1667, 0.3883], ["N", 0.1667, 0.6667, 0.3742], ["N", 0.3333, 1.0, 0.3742], ["N", 0.1667, 0.1667, 0.3742], ["N", 0.3333, 0.5, 0.3742], ["N", 0.5, 0.8333, 0.3742], ["N", 0.5, 0.3333, 0.3742], ["N", 0.6667, 0.6667, 0.3742], ["N", 0.8333, 1.0, 0.3742], ["N", 0.6667, 0.1667, 0.3742], ["N", 0.8333, 0.5, 0.3742], ["N", 0.0, 0.8333, 0.3742], ["N", 1.0, 0.3333, 0.3742], ["H", 0.3333, 1.0, 0.3518], ["H", 0.1667, 0.1667, 0.3518], ["H", 0.3333, 0.5, 0.3518], ["H", 0.5, 0.8333, 0.3518], ["H", 0.6667, 0.6667, 0.3518], ["H", 0.6667, 0.1667, 0.3518], ["H", 0.8333, 0.5, 0.3518], ["H", 0.0, 0.8333, 0.3518], ["H", 1.0, 0.3333, 0.3518], ["Ga", 0.9957, 0.499, 0.9997], ["Ga", 0.1613, 0.8296, 0.9983], ["Ga", 0.9976, 0.9961, 0.0001], ["Ga", 0.1633, 0.3308, 0.0007], ["Ga", 0.3254, 0.661, 0.001], ["Ga", 0.3301, 0.1661, 0.0002], ["Ga", 0.493, 0.4969, 0.002], ["Ga", 0.661, 0.829, 0.9991], ["Ga", 0.4957, 0.9957, 0.0017], ["Ga", 0.6614, 0.3304, 0.0003], ["Ga", 0.8285, 0.6649, 0.9997], ["Ga", 0.8264, 0.1648, 0.0003], ["N", 0.1605, 0.6651, 0.0141], ["N", 0.3272, 0.997, 0.0135], ["N", 0.1638, 0.1648, 0.0143], ["N", 0.3263, 0.4967, 0.0153], ["N", 0.4949, 0.828, 0.0143], ["N", 0.4957, 0.3306, 0.0147], ["N", 0.6632, 0.6646, 0.0142], ["N", 0.8291, 0.9968, 0.0131], ["N", 0.6612, 0.1637, 0.015], ["N", 0.8295, 0.4982, 0.0136], ["N", 0.996, 0.8298, 0.0139], ["N", 0.9966, 0.3329, 0.0139], ["Ga", 0.1657, 0.6668, 0.0568], ["Ga", 0.3319, 0.9994, 0.0567], ["Ga", 0.1665, 0.1666, 0.057], ["Ga", 0.3322, 0.4996, 0.0576], ["Ga", 0.4997, 0.8325, 0.057], ["Ga", 0.4995, 0.3327, 0.0572], ["Ga", 0.6668, 0.667, 0.0569], ["Ga", 0.8327, 0.9994, 0.0564], ["Ga", 0.6663, 0.1665, 0.0573], ["Ga", 0.833, 0.5, 0.0567], ["Ga", 0.9998, 0.8328, 0.0567], ["Ga", 0.9998, 0.3337, 0.0568], ["N", 0.0, 0.5, 0.0711], ["N", 0.1667, 0.8333, 0.0711], ["N", 0.0, 0.0, 0.0711], ["N", 0.1667, 0.3333, 0.0711], ["N", 0.3333, 0.6667, 0.0711], ["N", 0.3333, 0.1667, 0.0711], ["N", 0.5, 0.5, 0.0711], ["N", 0.6667, 0.8333, 0.0711], ["N", 0.5, 0.0, 0.0711], ["N", 0.6667, 0.3333, 0.0711], ["N", 0.8333, 0.6667, 0.0711], ["N", 0.8333, 0.1667, 0.0711], ["Ga", 0.0, 0.5, 0.1141], ["Ga", 0.1667, 0.8333, 0.1141], ["Ga", 0.0, 0.0, 0.1141], ["Ga", 0.1667, 0.3333, 0.1141], ["Ga", 0.3333, 0.6667, 0.1141], ["Ga", 0.3333, 0.1667, 0.1141], ["Ga", 0.5, 0.5, 0.1141], ["Ga", 0.6667, 0.8333, 0.1141], ["Ga", 0.5, 0.0, 0.1141], ["Ga", 0.6667, 0.3333, 0.1141], ["Ga", 0.8333, 0.6667, 0.1141], ["Ga", 0.8333, 0.1667, 0.1141], ["N", 0.1667, 0.6667, 0.1282], ["N", 0.3333, 1.0, 0.1282], ["N", 0.1667, 0.1667, 0.1282], ["N", 0.3333, 0.5, 0.1282], ["N", 0.5, 0.8333, 0.1282], ["N", 0.5, 0.3333, 0.1282], ["N", 0.6667, 0.6667, 0.1282], ["N", 0.8333, 1.0, 0.1282], ["N", 0.6667, 0.1667, 0.1282], ["N", 0.8333, 0.5, 0.1282], ["N", 0.0, 0.8333, 0.1282], ["N", 1.0, 0.3333, 0.1282], ["Ga", 0.1667, 0.6667, 0.1712], ["Ga", 0.3333, 1.0, 0.1712], ["Ga", 0.1667, 0.1667, 0.1712], ["Ga", 0.3333, 0.5, 0.1712], ["Ga", 0.5, 0.8333, 0.1712], ["Ga", 0.5, 0.3333, 0.1712], ["Ga", 0.6667, 0.6667, 0.1712], ["Ga", 0.8333, 1.0, 0.1712], ["Ga", 0.6667, 0.1667, 0.1712], ["Ga", 0.8333, 0.5, 0.1712], ["Ga", 0.0, 0.8333, 0.1712], ["Ga", 1.0, 0.3333, 0.1712], ["N", 0.0, 0.5, 0.1853], ["N", 0.1667, 0.8333, 0.1853], ["N", 0.0, 0.0, 0.1853], ["N", 0.1667, 0.3333, 0.1853], ["N", 0.3333, 0.6667, 0.1853], ["N", 0.3333, 0.1667, 0.1853], ["N", 0.5, 0.5, 0.1853], ["N", 0.6667, 0.8333, 0.1853], ["N", 0.5, 0.0, 0.1853], ["N", 0.6667, 0.3333, 0.1853], ["N", 0.8333, 0.6667, 0.1853], ["N", 0.8333, 0.1667, 0.1853], ["Ga", 0.0, 0.5, 0.2283], ["Ga", 0.1667, 0.8333, 0.2283], ["Ga", 0.0, 0.0, 0.2283], ["Ga", 0.1667, 0.3333, 0.2283], ["Ga", 0.3333, 0.6667, 0.2283], ["Ga", 0.3333, 0.1667, 0.2283], ["Ga", 0.5, 0.5, 0.2283], ["Ga", 0.6667, 0.8333, 0.2283], ["Ga", 0.5, 0.0, 0.2283], ["Ga", 0.6667, 0.3333, 0.2283], ["Ga", 0.8333, 0.6667, 0.2283], ["Ga", 0.8333, 0.1667, 0.2283], ["N", 0.1667, 0.6667, 0.2423], ["N", 0.3333, 1.0, 0.2423], ["N", 0.1667, 0.1667, 0.2423], ["N", 0.3333, 0.5, 0.2423], ["N", 0.5, 0.8333, 0.2423], ["N", 0.5, 0.3333, 0.2423], ["N", 0.6667, 0.6667, 0.2423], ["N", 0.8333, 1.0, 0.2423], ["N", 0.6667, 0.1667, 0.2423], ["N", 0.8333, 0.5, 0.2423], ["N", 0.0, 0.8333, 0.2423], ["N", 1.0, 0.3333, 0.2423], ["H", 0.3333, 1.0, 0.2648], ["H", 0.1667, 0.1667, 0.2648], ["H", 0.3333, 0.5, 0.2648], ["H", 0.5, 0.8333, 0.2648], ["H", 0.6667, 0.6667, 0.2648], ["H", 0.6667, 0.1667, 0.2648], ["H", 0.8333, 0.5, 0.2648], ["H", 0.0, 0.8333, 0.2648], ["H", 1.0, 0.3333, 0.2648], ["In", 0.6819, 0.5104, 0.6781], ["O", 0.7505, 0.4147, 0.7081], ["O", 0.6584, 0.7371, 0.8964], ["O", 0.7641, 0.4524, 0.8291], ["In", 0.0076, 0.3271, 0.6815], ["O", 0.2505, 0.494, 0.8159], ["O", 0.7932, 0.2633, 0.8576], ["O", 0.6518, 0.3172, 0.9604], ["O", 0.3043, 0.6544, 0.9606], ["O", 0.8272, 0.1759, 0.9604], ["In", 0.8107, 0.3294, 0.9326], ["Hf", 0.8, 0.9816, 0.689], ["O", 0.1254, 0.9646, 0.7692], ["O", 0.5356, 0.8308, 0.8148], ["In", 0.4894, 0.1423, 0.9377], ["O", 0.1954, 0.1742, 0.9071], ["Hf", 0.4514, 0.6193, 0.8011], ["O", 0.1664, 0.329, 0.6562], ["In", 0.4995, 0.6714, 0.6827], ["O", 0.3326, 0.1685, 0.9585], ["O", 0.3019, 0.5714, 0.7062], ["O", 0.3206, 0.6661, 0.772], ["O", 0.1246, 0.6157, 0.881], ["Hf", 0.1032, 0.2948, 0.8118], ["O", 0.9782, 0.3173, 0.9107], ["In", 0.5738, 0.1922, 0.8658], ["O", 0.2554, 0.9851, 0.8433], ["O", 0.1623, 0.9825, 0.7079], ["O", 0.0467, 0.8288, 0.8983], ["O", 0.3315, 0.0091, 0.9059], ["In", 0.4727, 0.4069, 0.7366], ["O", 0.3327, 0.1527, 0.6566], ["In", 0.7868, 0.2896, 0.8108], ["O", 0.5027, 0.1515, 0.7127], ["In", 0.1421, 0.63, 0.8033], ["In", 0.5575, 0.149, 0.7562], ["O", 0.8004, 0.3227, 0.7641], ["O", 0.1727, 0.8323, 0.6579], ["O", 0.5738, 0.5301, 0.8104], ["In", 0.8994, 0.1651, 0.8734], ["O", 0.4585, 0.2987, 0.8563], ["O", 0.5202, 0.0278, 0.6579], ["O", 0.3244, 0.8367, 0.7132], ["In", 0.3456, 0.3497, 0.9313], ["O", 0.2758, 0.7551, 0.8358], ["O", 0.8866, 0.166, 0.8017], ["In", 0.161, 0.9943, 0.932], ["O", 0.2348, 0.214, 0.8139], ["O", 0.0183, 0.0083, 0.8473], ["O", 0.834, 0.1613, 0.6579], ["In", 0.3528, 0.0048, 0.6836], ["O", 0.8354, 0.8249, 0.7942], ["Hf", 0.8704, 0.1816, 0.7498], ["O", 0.8199, 0.6642, 0.9588], ["O", 0.0038, 0.4329, 0.8209], ["In", 0.5804, 0.5364, 0.8695], ["O", 0.5912, 0.7401, 0.7669], ["In", 0.7479, 0.9495, 0.8045], ["In", 0.2238, 0.1564, 0.8624], ["In", 0.8736, 0.8607, 0.8782], ["O", 0.3939, 0.7822, 0.8974], ["O", 0.6398, 0.1828, 0.9072], ["O", 0.6215, 0.8424, 0.7132], ["O", 0.851, 0.6727, 0.6556], ["In", 0.6421, 0.6328, 0.9369], ["O", 0.637, 0.8052, 0.9586], ["In", 0.9762, 0.6687, 0.9322], ["O", 0.3815, 0.9462, 0.7696], ["O", 0.1615, 0.3267, 0.9594], ["O", 0.8018, 0.6137, 0.7605], ["O", 0.2993, 0.4881, 0.9069], ["In", 0.2443, 0.5233, 0.8658], ["O", 0.3785, 0.4621, 0.7688], ["In", 0.0809, 0.9291, 0.8136], ["O", 0.7637, 0.1298, 0.7115], ["In", 0.4726, 0.814, 0.9392], ["O", 0.3614, 0.7012, 0.6552], ["O", 0.0851, 0.2731, 0.7649], ["O", 0.5165, 0.5188, 0.6571], ["In", 0.1538, 0.4906, 0.9346], ["O", 0.8884, 0.0232, 0.9037], ["O", 0.6621, 0.0375, 0.7661], ["Hf", 0.795, 0.6297, 0.8094], ["O", 0.4735, 0.4966, 0.9626], ["Hf", 0.263, 0.8481, 0.8764], ["O", 0.5137, 0.2998, 0.7671], ["O", 0.4559, 0.6141, 0.8509], ["Hf", 0.7597, 0.771, 0.7466], ["O", 0.0011, 0.9899, 0.6578], ["O", 0.1434, 0.8236, 0.9576], ["O", 0.5592, 0.171, 0.8136], ["In", 0.4566, 0.3056, 0.8094], ["O", 0.1082, 0.2917, 0.8568], ["O", 0.6826, 0.8455, 0.6571], ["In", 0.1842, 0.8439, 0.7441], ["O", 0.0053, 0.7125, 0.8164], ["O", 0.6112, 0.588, 0.7146], ["Hf", 1.0, 0.8223, 0.6811], ["In", 0.4806, 0.8369, 0.7462], ["O", 0.8602, 0.8401, 0.7063], ["O", 0.6694, 0.3462, 0.6533], ["In", 0.9791, 0.1516, 0.9388], ["In", 0.1967, 0.6644, 0.6834], ["O", 0.0737, 0.6395, 0.7617], ["In", 0.9187, 0.4942, 0.863], ["O", 0.4864, 0.9818, 0.9614], ["O", 0.0293, 0.5025, 0.6588], ["O", 0.0122, 0.0043, 0.9598], ["In", 0.5581, 0.829, 0.8666], ["O", 0.8736, 0.9957, 0.7506], ["O", 0.9918, 0.5047, 0.9576], ["O", 0.2762, 0.2759, 0.7198], ["O", 0.7585, 0.9665, 0.8515], ["O", 0.0182, 0.6823, 0.7086], ["In", 0.1888, 0.1801, 0.679], ["In", 0.107, 0.1042, 0.7421], ["In", 0.423, 0.9465, 0.8153], ["O", 0.004, 0.1482, 0.7042], ["O", 0.5454, 0.4445, 0.9099], ["O", 0.846, 0.5044, 0.9043], ["O", 0.481, 0.9768, 0.8603], ["In", 0.2206, 0.4749, 0.7451], ["Hf", 0.8952, 0.511, 0.7386], ["O", 0.7792, 0.6807, 0.8516], ["In", 0.6693, 0.207, 0.6829], ["O", 0.0036, 0.3977, 0.7251]]}, "definitions": "The barrier for holes is the channel's valence edge less the insulator's, and that for electrons is the insulator's conduction edge less the channel's. By our own rule, the glass's valence edge passes over one filled level for every 20 anions, which in oxides usually puts it 0.2 to 0.7 eV under the highest, and with nitrogen can put it further. Its conduction edge passes over up to as many empty levels that are spread over fewer than ten atoms.", "run_times": ["r²SCAN and HSE06 on the channel's crystal (4 atoms): 11 s on 16 vCPUs (Intel Xeon).", "melt, quench and vibrations of the glass with PET-MAD, 6 runs (117 atoms): 931 to 2,139 s each on 4 vCPUs (AMD EPYC, Intel Xeon).", "r²SCAN relaxation of the glass in the DFT code, 6 runs (117 atoms): 132 to 347 s each on 16 vCPUs (AMD EPYC, Intel Xeon).", "levels of the glass in the DFT code, once with HSE06 and twice with dielectric-dependent PBE0, 6 runs (117 atoms): 385 to 1,039 s each on 16 vCPUs (AMD EPYC, Intel Xeon).", "melt and quench of the insulator on the channel with PET-MAD, 10 runs (294 atoms): 788 to 3,379 s each on 16 vCPUs (AMD EPYC, Intel Xeon).", "r²SCAN relaxation of the stack in the DFT code, 10 runs (384 atoms): 342 to 1,810 s each on 16 vCPUs (AMD EPYC, Intel Xeon)."]}